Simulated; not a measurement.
{"material": "amorphous Ta₇₄Nb₆Te₂₀ oxide", "family": "optical oxide films and glasses", "design": {"base": "Ta", "second": "Nb", "second_percent": 6, "third": "Te", "third_percent": 20, "fourth": null, "fourth_percent": 0}, "nominal_atomic_percent": {"Nb": 1.76, "O": 70.59, "Ta": 21.76, "Te": 5.88}, "method": "One cell of this glass, which learned potentials quenched from the melt and DFT then relaxed. One cell's values scatter about the glass's. Springs kept the hot anions from pairing. So fast a quench leaves more disorder than a real glass has, and the composition may really crystallise or unmix. VASP then calculated the cells in r²SCAN+rVV10 at one k-point, without spin. A cell counts as relaxed if no force is over 0.15 eV/Å. A learned potential proposes how the ions follow a strain or a field, and directions in which it slides are pinned. That can leave one cell's modulus a fifth too high. The moduli are Voigt's averages, an upper bound. Neighbours are counted within 1.32 times the cation's usual distance to its three nearest anions, and their means are over the cations. The mean bond length averages each kind of bond's median. The formation energy is from the elements' crystals and molecules, whose runs had their own cutoff and k-meshes, with no correction. The electrons' responses are plain r²SCAN's. The spectrum is of independent electrons on a finer mesh, with the empty bands raised by HSE06's shift. Tauc's line is fitted where α is 30,000 to 200,000 per cm, and no gap is given where it ends well below the cells' lowest transitions. The index is at 633 nm, from ε∞ in a finite field, with that spectrum's dispersion.", "check_against_measurements": {"summary": "Against measurements on dense films and bulk glasses of oxides and oxynitrides, this method's mean error, and its root-mean-square error in a change, were: density 1% low and 5% (45 cases); Young's modulus 18% low and 21% (29 cases); index 1% high and 3% (34 cases); dielectric constant κ 3% low and 37% (76 cases); Tauc gap 13% low and 23% (31 cases, and 1 with no value). Over amorphous materials of all sorts, they were 1% high and 2% for 50 bond lengths, and 1% high and 13% for 53 coordination numbers. No formation energy or thermal conductivity was compared.", "properties": {"density": {"bar": "met", "least_change_taken_as_resolved": "12%"}, "Young's modulus": {"bar": "missed, with an error in a change of 21% (23% among films), against a bar of 11% and 64% for predicting no change", "least_change_taken_as_resolved": "26%"}, "refractive index": {"bar": "missed, with an error in a change of 4.1% among films, against a bar of 3.5% and 19% for predicting no change", "least_change_taken_as_resolved": "7%"}, "dielectric constant κ": {"bar": "missed, with an error in a change of 37% (45% among films), against a bar of 15% and 90% for predicting no change", "least_change_taken_as_resolved": "57%"}, "Tauc gap": {"bar": "missed, with an error in a change of 23%, against a bar of 9% and 39% for predicting no change", "least_change_taken_as_resolved": "26%"}, "mean bond length": {"bar": "missed, with an error in a change of 2.7% among films, against a bar of 2% and 22% for predicting no change", "least_change_taken_as_resolved": "4%"}, "mean coordination number": {"bar": "missed, with an error in a change of 13% (15% among films), against a bar of 10% and 69% for predicting no change", "least_change_taken_as_resolved": "17%"}}}, "atoms_in_the_cell": {"Nb": 2, "O": 72, "Ta": 22, "Te": 6}, "density_g_per_cm3": 6.999, "youngs_modulus_gpa": 75.465, "mean_coordination": 5.3, "mean_bond_length_angstrom": 1.954, "formation_energy_ev_per_atom": -2.664, "bulk_modulus_gpa": 60.382, "shear_modulus_gpa": 29.211, "failures": [], "structure_from_the_learned_potential": {"cubic_cell_side_angstrom": 11.396, "positions_angstrom": {"Nb": [[1.596, 5.593, 4.511], [7.221, 2.067, 0.884]], "O": [[4.952, 8.085, 2.367], [8.043, 9.932, 10.962], [3.769, 10.714, 3.293], [3.042, 1.995, 2.754], [6.496, 9.324, 8.394], [9.288, 6.048, 2.213], [3.461, 11.238, 7.299], [3.853, 3.9, 4.987], [4.717, 1.264, 4.924], [11.245, 9.298, 3.402], [3.569, 4.936, 7.578], [4.461, 7.592, 7.549], [3.407, 6.257, 0.992], [3.12, 8.871, 0.149], [0.403, 7.645, 1.119], [8.055, 10.421, 5.988], [1.55, 3.926, 3.679], [10.724, 10.98, 0.782], [5.548, 10.073, 0.746], [10.517, 9.137, 6.531], [10.436, 8.006, 8.97], [4.662, 4.244, 2.42], [2.758, 7.034, 9.737], [4.994, 9.748, 5.782], [5.962, 0.578, 7.588], [7.988, 7.047, 9.767], [2.008, 10.843, 1.323], [2.16, 6.588, 6.025], [7.888, 3.547, 1.819], [3.309, 6.228, 3.737], [8.77, 4.479, 4.394], [5.807, 1.818, 2.2], [5.789, 3.593, 7.168], [8.968, 0.253, 8.517], [6.438, 3.51, 4.303], [0.701, 9.865, 9.987], [10.336, 2.521, 7.582], [11.083, 2.437, 5.082], [10.632, 0.03, 5.233], [2.143, 1.129, 5.539], [10.994, 3.622, 9.828], [8.777, 2.105, 10.993], [6.391, 6.117, 3.576], [1.138, 5.494, 8.278], [0.571, 0.723, 3.073], [6.092, 2.329, 10.805], [9.318, 8.021, 4.18], [2.621, 0.401, 9.982], [11.135, 0.914, 9.948], [2.359, 8.658, 2.604], [1.367, 2.887, 7.364], [1.217, 1.877, 0.397], [10.761, 2.821, 2.445], [7.607, 4.512, 10.038], [7.81, 0.407, 1.353], [7.752, 2.416, 8.434], [8.032, 1.878, 5.769], [1.449, 4.195, 1.151], [9.225, 8.504, 1.405], [1.693, 8.425, 7.736], [9.746, 5.41, 8.08], [5.687, 7.785, 10.591], [6.488, 5.777, 1.07], [0.162, 4.936, 5.814], [4.416, 2.436, 8.993], [2.038, 10.101, 5.0], [9.061, 10.56, 3.194], [0.51, 11.208, 7.573], [5.302, 11.051, 9.901], [5.227, 5.018, 9.718], [0.368, 6.551, 3.586], [0.85, 5.815, 10.81]], "Ta": [[0.223, 9.374, 8.148], [7.827, 5.105, 2.864], [6.323, 9.551, 10.457], [6.503, 6.035, 10.635], [10.484, 7.557, 2.526], [1.261, 2.636, 2.252], [11.322, 4.315, 7.497], [7.703, 0.557, 7.152], [4.684, 6.142, 2.543], [9.592, 9.704, 4.977], [2.109, 7.24, 0.135], [2.723, 6.661, 7.855], [4.658, 2.633, 3.452], [6.264, 3.361, 9.202], [0.557, 1.352, 6.448], [3.651, 11.135, 5.332], [1.49, 10.184, 3.196], [4.004, 9.536, 1.739], [4.116, 0.587, 8.87], [9.714, 1.895, 9.395], [1.072, 11.386, 11.109], [9.085, 10.363, 1.273]], "Te": [[3.834, 3.268, 6.746], [7.553, 3.742, 5.785], [10.21, 1.428, 3.731], [5.938, 8.472, 6.811], [1.332, 3.969, 10.642], [9.793, 6.411, 9.708]]}}, "structure_relaxed_by_dft": {"cubic_cell_side_angstrom": 11.302, "positions_angstrom": {"Nb": [[1.722, 5.789, 4.434], [6.867, 1.994, 0.681]], "O": [[4.958, 8.14, 2.317], [7.878, 9.919, 10.868], [3.728, 10.677, 3.321], [2.853, 2.005, 2.825], [6.799, 9.101, 8.324], [9.338, 5.933, 2.134], [3.481, 0.202, 7.349], [3.645, 3.862, 4.886], [4.678, 1.272, 4.857], [11.127, 9.311, 3.393], [3.637, 4.905, 7.355], [4.617, 7.541, 7.492], [3.514, 6.228, 0.979], [2.998, 8.789, 0.16], [0.384, 7.536, 0.996], [7.97, 10.312, 5.948], [1.458, 4.113, 3.596], [10.57, 10.996, 0.771], [5.337, 10.14, 0.566], [10.489, 9.046, 6.461], [10.473, 7.869, 8.981], [4.539, 4.294, 2.422], [2.917, 6.849, 9.667], [4.991, 9.809, 5.96], [6.055, 0.695, 7.849], [8.044, 6.338, 9.844], [2.003, 10.845, 1.375], [2.23, 6.758, 5.962], [7.717, 3.355, 1.786], [3.447, 6.337, 3.746], [8.67, 4.249, 4.279], [5.416, 1.874, 1.894], [5.755, 3.312, 6.961], [9.047, 0.306, 8.372], [6.295, 3.362, 4.234], [0.696, 9.833, 9.934], [10.468, 2.576, 7.595], [10.934, 2.544, 5.045], [10.493, 0.132, 5.262], [2.07, 1.135, 5.469], [10.657, 3.588, 10.216], [8.619, 1.785, 10.903], [6.456, 5.987, 3.65], [1.263, 5.503, 8.067], [0.439, 0.844, 3.068], [5.848, 1.453, 10.322], [9.238, 7.938, 4.13], [2.662, 0.498, 10.104], [11.173, 1.02, 9.823], [2.293, 8.662, 2.611], [1.474, 3.046, 7.071], [1.156, 1.996, 0.435], [10.549, 2.929, 2.422], [6.74, 3.747, 10.763], [7.525, 0.443, 1.462], [7.856, 2.603, 8.425], [7.992, 1.934, 5.804], [1.43, 4.303, 1.087], [9.123, 8.537, 1.418], [1.81, 8.402, 7.792], [9.927, 5.313, 8.314], [5.716, 7.558, 10.594], [6.509, 5.75, 1.185], [0.116, 5.202, 5.623], [4.185, 2.572, 8.892], [2.057, 9.999, 5.042], [8.934, 10.525, 3.194], [0.551, 11.127, 7.516], [4.747, 10.138, 9.385], [5.641, 4.988, 9.039], [0.524, 6.767, 3.508], [0.807, 5.742, 10.496]], "Ta": [[0.265, 9.273, 8.08], [7.835, 4.958, 2.738], [6.177, 9.34, 10.315], [6.478, 5.777, 10.554], [10.392, 7.524, 2.439], [1.166, 2.768, 2.313], [0.022, 4.427, 7.242], [7.72, 0.547, 7.106], [4.847, 6.176, 2.54], [9.536, 9.627, 4.888], [2.168, 7.114, 0.105], [2.883, 6.627, 7.759], [4.529, 2.666, 3.404], [6.073, 3.069, 9.01], [0.46, 1.35, 6.392], [3.613, 11.105, 5.407], [1.476, 10.206, 3.238], [3.914, 9.566, 1.727], [4.177, 0.581, 9.026], [9.646, 1.975, 9.393], [1.007, 0.019, 11.047], [8.889, 10.404, 1.231]], "Te": [[3.638, 3.162, 6.636], [7.344, 3.752, 5.727], [10.0, 1.578, 3.706], [6.054, 8.445, 6.724], [1.222, 3.745, 10.592], [10.119, 6.295, 9.94]]}}, "run_times": ["melt and quench on the learned potential PET-MAD-S 1.6 (with VASP's single points, to correct its pressure), 6 runs (102 atoms): 5,179 to 10,619 s each on 4 vCPUs (AMD EPYC, Intel Xeon).", "r²SCAN+rVV10 relaxation in VASP, 6 runs (102 atoms): 690 to 2,232 s each on 16 vCPUs (AMD EPYC, Intel Xeon).", "r²SCAN response to a field in VASP, 4 runs (102 atoms): 3,250 to 4,739 s each on 16 vCPUs (AMD EPYC).", "r²SCAN+rVV10 force constants in VASP, 4 runs (102 atoms): 599 to 800 s each on 16 vCPUs (AMD EPYC, Intel Xeon).", "r²SCAN+rVV10 elastic constants in VASP, 6 runs (102 atoms): 840 to 1,934 s each on 16 vCPUs (AMD EPYC, Intel Xeon).", "HSE06 levels in VASP, 4 runs (102 atoms): 297 to 362 s each on 16 vCPUs (AMD EPYC, Intel Xeon).", "r²SCAN optical spectrum in VASP, 4 runs (102 atoms): 599 to 1,015 s each on 16 vCPUs (AMD EPYC, Intel Xeon).", "r²SCAN response to a field in VASP (again, by damped steps, as the Born charges had missed their sum rule) (102 atoms): 4,655 s on 16 vCPUs (AMD EPYC)."]}